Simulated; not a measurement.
{"formula": "Ti4Ir7Si6", "space_group": "Im-3m", "property": "plasma frequency and Fermi velocity", "method": {"name": "r²SCAN", "program": "The DFT code and BoltzTraP2 26.3.1", "known_error": "In our tests on 28 metals, its plasma frequencies missed the measured ones by 13% in the median and were mostly too high, most of all in the magnets Fe and FeSn, at 1.7 and 2.6 times the measured."}, "notes": ["BoltzTraP2 interpolated the bands from 47 irreducible k-points. The sums over the Fermi surface are at 300 K, without spin–orbit coupling. The plasma frequency is Drude's, unscreened. All electrons are taken to have one mean free path λ, which isn't calculated. Correlations that make electrons heavier are left out."], "values": {"plasma_frequency_eV": 2.07, "rms_fermi_velocity_1e5_m_per_s": 2.94, "resistivity_times_mean_free_path_1e-16_ohm_m2": 34.0}, "structure": {"cell": {"a": 7.882}, "sites": [["Ti", "8c", 0.25, 0.25, 0.25], ["Ir", "2a", 0, 0, 0], ["Ir", "12d", 0.25, 0, 0.5], ["Si", "12e", 0.3155, 0, 0]], "relaxed_in": "r²SCAN", "starting_structure": "a calculated one from the Alexandria database"}, "ground_state": {"method": "r²SCAN", "program": "dft", "energy_above_hull_meV_per_atom": 39, "magnetic_order": "none"}, "notes_on_the_results": {"notes": ["On their own k-mesh, these sums have 0.28 states per eV and atom at the Fermi level."]}, "run_times": {"this_property": ["r²SCAN single point with band energies (17 atoms, 6×6×6 k-mesh, bands at 20 k-points): 24 s on 4 vCPUs (Intel Xeon).", "r²SCAN single point with band energies, 2 runs (17 atoms, 6×6×6 k-mesh): 11 s (bands at 47 k-points) and 17 s (bands at 320 k-points) on 16 vCPUs.", "BoltzTraP2, band interpolation and Boltzmann transport, 2 runs (17 atoms, 9 bands): 4 s (20 irreducible k-points) and 5 s (47 irreducible k-points) on 4 vCPUs.", "Together these used 9.7 vCPU-minutes."]}}